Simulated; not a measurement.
{"material": "amorphous Si₅₈Ge₃₀Zr₁₂ oxide", "nominal_atomic_percent": {"Ge": 10.0, "O": 66.67, "Si": 19.33, "Zr": 4.0}, "how_its_cells_were_made": "The learned potential PET-MAD-S 1.6 cooled 6 melts of about 100 atoms (starting temperature 3900 to 4300 K) at 86 to 94 K/ps, with its pressure corrected to DFT's, to 45% of their starting temperature, and then to 300 K in a few ps. VASP, in r²SCAN+rVV10 without spin, then relaxed each glass's atoms and volume at 0 K. Springs kept the hot anions from pairing. So fast a quench leaves more disorder than a real glass has, and the composition may really crystallise or unmix.", "cell": "Number 6 of 6. One cell's values scatter about the glass's.", "atoms_in_the_cell": {"Ge": 10, "O": 68, "Si": 20, "Zr": 4}, "structure": {"method": "A learned potential's quench, last relaxed in r²SCAN+rVV10 by our DFT code.", "cubic_cell_side_angstrom": 11.544, "positions_angstrom": {"Ge": [[6.74, 1.17, 7.18], [5.5, 4.23, 7.6], [1.41, 5.87, 3.85], [10.05, 3.23, 1.11], [5.87, 6.98, 9.29], [0.0, 3.63, 5.16], [9.76, 8.29, 7.57], [0.02, 6.62, 10.36], [8.77, 7.47, 5.12], [3.64, 4.18, 9.62]], "O": [[9.49, 8.97, 5.94], [2.09, 1.27, 0.65], [4.23, 9.43, 0.48], [0.32, 6.29, 0.51], [9.1, 5.93, 4.33], [0.84, 10.29, 4.4], [8.04, 1.31, 6.04], [1.89, 1.9, 3.17], [7.27, 2.81, 10.35], [2.01, 6.0, 5.47], [9.27, 8.61, 3.66], [3.82, 3.81, 7.85], [9.14, 6.73, 6.93], [2.54, 7.71, 7.36], [2.71, 3.67, 1.4], [10.1, 7.64, 10.46], [3.73, 1.67, 5.21], [3.38, 10.65, 5.28], [10.21, 2.54, 4.9], [4.92, 5.09, 1.76], [7.28, 4.82, 2.71], [2.5, 8.35, 4.68], [3.57, 3.8, 3.86], [9.07, 1.8, 1.23], [8.9, 9.28, 8.65], [6.25, 9.86, 10.28], [11.23, 0.17, 0.04], [5.39, 5.26, 9.15], [7.21, 7.29, 10.31], [7.02, 7.54, 5.19], [2.92, 10.12, 2.72], [8.89, 6.8, 1.84], [11.48, 8.08, 7.54], [2.04, 8.08, 1.35], [9.81, 2.71, 7.48], [1.6, 9.92, 8.28], [4.57, 2.91, 10.42], [9.8, 4.35, 2.4], [7.11, 0.29, 8.63], [6.05, 2.87, 1.14], [5.96, 0.75, 11.05], [4.52, 7.9, 9.91], [0.58, 4.35, 3.66], [1.52, 2.85, 5.6], [3.1, 0.44, 7.54], [11.06, 4.87, 6.24], [10.94, 8.6, 1.53], [3.83, 10.46, 9.57], [2.39, 5.01, 10.27], [6.19, 5.24, 6.38], [2.75, 5.97, 2.75], [8.38, 11.04, 10.79], [7.11, 5.0, 0.11], [9.91, 11.17, 2.93], [1.28, 7.7, 9.76], [4.48, 7.08, 5.72], [9.55, 4.01, 11.17], [11.17, 5.4, 9.2], [0.33, 7.02, 3.15], [6.44, 2.81, 7.66], [0.17, 2.85, 1.21], [8.62, 9.34, 1.08], [1.68, 0.48, 9.77], [8.25, 4.9, 9.09], [6.2, 7.55, 7.68], [5.49, 0.24, 6.43], [1.83, 10.31, 0.21], [10.35, 0.25, 6.07]], "Si": [[3.53, 4.6, 2.42], [5.98, 6.87, 6.23], [1.28, 0.2, 11.31], [8.06, 4.23, 10.53], [0.58, 7.47, 1.6], [5.92, 2.37, 11.13], [1.35, 8.33, 8.27], [2.65, 2.58, 4.45], [2.4, 9.9, 4.24], [2.78, 9.5, 1.22], [3.9, 0.37, 6.13], [9.42, 8.31, 2.06], [8.76, 5.48, 2.81], [6.35, 4.45, 1.44], [6.93, 11.37, 10.15], [1.67, 2.46, 1.64], [2.9, 7.31, 5.84], [2.56, 11.11, 8.78], [9.62, 1.71, 6.21], [4.66, 9.41, 10.46]], "Zr": [[8.49, 8.73, 10.55], [10.45, 10.44, 4.63], [9.55, 11.47, 0.99], [9.91, 4.74, 7.86]]}}, "density": {"method": "The volume that VASP's r²SCAN+rVV10 gave after the learned potential's quench.", "known_error": "It was 4% from the measured density (root mean square) in 45 oxide glasses and dense films.", "g_per_cm3": 2.96}, "thermal_conductivity": {"method": "Calculated by the harmonic theory of Allen and Feldman, in r²SCAN+rVV10 without spin, by our plane-wave PAW DFT code. That relaxed the cell's atoms again at its volume, to 0.003 eV/Å, and found its force constants by perturbation theory, at 500 eV and Γ. They were interpolated to 4×4×4 wavevectors, with the long-ranged forces of the Born charges. A mode's diffusivity sums its couplings to the others by the heat flux, and we gave that sum's delta function a Gaussian's standard deviation of 1.3 meV, which is four spacings of the lower half of the modes. The modes have Bose–Einstein statistics, and the structure is frozen at every temperature. Anharmonicity, the long free paths of sound waves, any electrons' heat and a film's interfaces are left out.", "known_error": "It usually reads low, and it failed its check on films. For about 55 bulk oxide glasses at room temperature, it gave a median 0.8 of the measured value, and 0.65 to 1.1 for eight in ten. About a quarter of those were measured as diffusivities, which we multiplied by our own heat capacities. For 19 oxide and nitride films the median was 0.8 too, but that range was 0.5 to 1.6, and it predicted the changes between one laboratory's films no better than assuming none. In–Zn and In–Ga–Zn oxides read 0.45 to 0.75, and no oxide of Hf or Zr could be checked. Other temperatures are nearly unchecked, and the cold values can be much lower still, as Si₃N₄'s was at 100 K.", "at_300_k_w_per_m_k": 0.696, "along_x_y_and_z_at_300_k_w_per_m_k": [0.715, 0.604, 0.768], "by_temperature_w_per_m_k": {"100 K": 0.403, "150 K": 0.523, "200 K": 0.6, "250 K": 0.654, "300 K": 0.696, "400 K": 0.753, "500 K": 0.79, "600 K": 0.814}}, "dielectric_response": {"method": "Perturbation theory in r²SCAN+rVV10 by our DFT code, on a shifted 2×2×2 mesh, with the ions' part from the harmonic modes at Γ. One soft mode can dominate that part in a cell.", "known_error": "These weren't themselves checked against measurements. In 356 oxide cells both constants were a median 2% above those of a method in VASP, whose static constant erred by about 25% against measured oxides. That one was 1.6 to 1.8 times too high for five of nine films with much La or Zr, and only 0.4 to 0.6 of the four highest measured constants, those of Nb₂O₅, SrTa₂O₆, LaLuO₃ and a bismuth borate.", "electronic_dielectric_constant": 2.5, "static_dielectric_constant": 5.48, "mean_born_charges_e": {"Ge": 3.26, "O": -1.72, "Si": 3.31, "Zr": 4.44}}, "run_times": ["r²SCAN+rVV10 relaxation, perturbation theory with a field and Allen–Feldman sums in our DFT code (102 atoms): 698 s on 16 vCPUs (AMD EPYC)."]}